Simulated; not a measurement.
{"formula": "ZnO2", "space_group": "Pa-3", "property": "point defect", "of": {"defect": "Cl on O's site"}, "method": {"name": "r²SCAN supercell at one k-point, searched from several starting structures in PBEsol, corrected for its size, and set against HSE06's band edges", "program": "VASP 6.6.1, with our DFT code for the band edges and the permittivity, and pydefect 0.10.1 for the correction", "known_error": "Twenty donors' levels were 0.15 eV from measured ones on average, but the seven deeper than 0.1 eV were 0.4 off and the worst 1.4; formation energies were 0.5 eV off for Schottky and Frenkel pairs, nearly all in halides, and a like calculation of neutral oxygen vacancies was 0.8 eV off."}, "notes": ["Charges from +1 to −1 were calculated, in a supercell of 96 atoms whose images lie 9.7 Å apart. There, at one mean-value k-point, away from Γ, VASP relaxed eight defect structures with PBEsol, and then, with r²SCAN, the best at each charge that the defect held. A relaxation stops, often at its first step in the second functional, once it is predicted to gain under 4 meV more in the first or 8 meV in the second, and that gain is counted. One that runs out of steps may have up to 50 meV left. The size correction (after Kumagai and Oba) uses a static permittivity of 9.9.", "The remaining notes are on the crystal's structure and ground state.", "The gap in r²SCAN is typically 20 to 30% too narrow, by our tests."], "caution": "Some of these results are doubtful; see the notes after them.", "values": {"host_band_gap_eV": 4.47, "stable_charges": [1, 0, -1], "transition_levels": [{"charges": "+1/0", "above_valence_band_eV": 0.82, "below_conduction_band_eV": 3.65}, {"charges": "0/-1", "above_valence_band_eV": 1.53, "below_conduction_band_eV": 2.94}], "formation_energy_with_fermi_level_at_valence_band_top_eV": {"+1": 2.1, "0": 2.92, "-1": 4.45}, "formation_energy_with_fermi_level_in_mid_gap_eV": 2.22, "growth_for_these_energies": {"chemical_potentials_from_elements_at_0_K_eV": {"Cl": -1.2, "O": 0.0}, "in_equilibrium_with": ["the phases into which the crystal would decompose, in its place", "Cl₂ gas at 1000 K and 1 bar", "solid ZnO from the Materials Project"]}, "unpaired_electrons": {"+1": 0, "0": 1, "-1": 0}, "capture_of_a_carrier": {"charge_before": 0, "captures": "electron", "zero_phonon_line_eV": 2.94, "relaxation_energy_eV": 1.42, "mean_phonon_energy_meV": 43, "huang_rhys_factor": 32.9, "classical_barrier_to_nonradiative_capture_eV": 0.41, "emission_peak_if_radiative_eV": 1.52, "emission_width_at_300_K_eV": 0.7}}, "structure": {"cell": {"a": 4.873}, "sites": [["Zn", "4a", 0, 0, 0], ["O", "8c", 0.4122, 0.4122, 0.4122]], "relaxed_in": "r²SCAN", "starting_structure": "a calculated one from the Materials Project"}, "ground_state": {"method": "r²SCAN", "program": "our DFT code", "energy_above_hull_meV_per_atom": 213, "magnetic_order": "none"}, "notes_on_the_results": {"notes": ["Aligned by the mean electrostatic potential, HSE06's valence-band top lies 0.97 eV below r²SCAN's, and its conduction-band bottom 0.65 eV above r²SCAN's, whose gap is 2.86 eV with the supercell's settings. Unless it is said below, a deep level stays put while those edges move, so its depth changes by that edge's shift.", "At a charge of +1, it has 1 O at 1.65 Å, where O had 1 O at 1.48 Å. At a charge of 0, with one unpaired electron and 65% of the atoms' spin on one O, it has 1 O at 2.21 Å and 3 Zn at 2.27 Å, where O had 1 O at 1.48 Å and 3 Zn at 2.10 Å. At a charge of −1, it has 3 Zn at 2.24 Å and 1 O at 2.61 Å, where O had 1 O at 1.48 Å and 3 Zn at 2.10 Å, and one O atom has moved 0.9 Å away from the defect's site.", "By these energies the crystal can't form from O₂ at 1000 K and 1 bar (−1.10 eV for O), so, of the growths that its competing phases allow, the one that needs the least of that gas is taken, whether or not it is the best. These energies put the crystal 204 meV per atom above its competing phases of other formulas, so it is taken as level with them, which narrows the chemical potentials' range or fixes them.", "At a charge of 0 the defect can capture an electron from the conduction-band bottom, which frees 2.94 eV. The atoms then move, by 3.9 amu^½ Å in mass-weighted distance, and give 1.42 eV to phonons, so the emission peaks at 1.52 eV. Of that relaxation, 0.35 eV is the correction for the cell's size, mostly for the ions' polarisation beyond it. The motion and its forces are only those within the cell. By the forces that set off that motion, the phonons' mean energy is 43 meV, and so the Huang–Rhys factor is 33. That makes the band 0.58 eV wide at half its height in the cold, and 0.70 eV at 300 K. The two states' parabolas cross 0.41 eV up, which is the classical barrier to capture without light. Any error in HSE06's gap passes into these energies. Stiff modes rule the phonons' mean energy, so the Huang–Rhys factor is a lower bound. The electron is taken from its band's edge, though by this method it first traps itself in this crystal, by at least 2.22 eV, which would lower the zero-phonon line by as much. In our tests in GaN, this method's emission peaks were 0.15 to 0.9 eV too low.", "With the Fermi level less than 0.02 eV below the conduction-band bottom its energy is below zero, so it would form until it had pushed the Fermi level back. No growth is in equilibrium with so unstable a crystal. Its own atoms' chemical potentials are on average 0.20 eV higher than those that are used, and one element's may be several times that, which would shift the formation energies, but not the levels.", "The level (+1/0) lies inside r²SCAN's own valence band, and would leave the gap if it moved with that edge to HSE06's. Only the nearest neighbours are listed, so longer bonds may be left out. HSE06 often makes so wide a gap too narrow, by a few tenths of an eV or, in the widest, by over 2 eV, so levels may lie further from one edge or both than is given, and one just inside the true gap may be missed. The edges' error also passes into the formation energies of charged states, and of those with a shallow or localised carrier.", "The remaining notes are on the crystal's structure and ground state.", "Learned potentials relaxed some other structures of this formula and put them higher, and DFT didn't calculate them, so one may still be lower."]}, "run_times": {"this_property": ["Our DFT code, r²SCAN single point (12 atoms, 5×5×5 k-mesh): 4 s on 4 vCPUs (AMD EPYC).", "Our DFT code, HSE06 single point with band energies, 2 runs (12 atoms, 5×5×5 k-mesh): 24 s (bands at 1 k-point) and 27 s (bands at 2 k-points) on 16 vCPUs.", "Our DFT code, r²SCAN single point with band energies (12 atoms, 250 k-points, bands at 4 k-points): 5 s on 4 vCPUs (AMD EPYC).", "Our DFT code, r²SCAN DFPT Γ-point phonons, permittivity and Born charges with their ground state (12 atoms, 5×5×5 k-mesh, further k-points of its own for the field's response): 15 s on 16 vCPUs (AMD EPYC).", "pydefect, finite-size charge corrections, 9 runs: 2 to 4 s each on 4 vCPUs (AMD EPYC), summing to 28 s.", "Its runs, timed or not, include those on the perfect crystal, and any on an element, but not those behind its hull of competing phases."]}}